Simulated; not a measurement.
{"formula": "SiSe2", "space_group": "I4/mcm", "property": "Seebeck coefficient against doping and temperature", "of": {"carriers": "electrons"}, "method": {"name": "Boltzmann equation at a constant relaxation time, on HSE06's bands with spin–orbit coupling, as our own script fitted them to its levels and r²SCAN's", "program": "The DFT code and BoltzTraP2 26.3.1", "known_error": "In our only tests with gaps over 1 eV in r²SCAN, on three oxides and TiCoSb, whose gaps reach 2.2 eV, it fell short of all 14 measured coefficients, typically by a third."}, "notes": ["BoltzTraP2 interpolated the bands from 109 k-points that symmetry leaves distinct, and misses further points near the edges by about 1 meV.", "Each mass is that of one parabolic band with as many electrons and the same conductivity or Seebeck coefficient.", "The values without an axis are for grains of all orientations side by side.", "While one sign of carrier conducts, the coefficient depends on how the relaxation time changes with energy, and not on its length. The second set of values has scattering in proportion to the density of states, which in doped crystals missed measurements by more, nearly always falling short, and sometimes had the wrong sign.", "Doping only moves the Fermi level in the static crystal's bands, which is crude at 10²¹ per cm³. Phonon drag and polarons are left out, and whether the crystal can be so doped or so heated isn't calculated.", "The remaining notes are on the crystal's structure and ground state.", "The gap in r²SCAN+rVV10 is typically 20 to 30% too narrow, by our tests."], "caution": "The crystal's structure or ground state is in some doubt; see the notes after the results.", "values": {"net_doping_per_cm3": [1e+18, 1e+19, 1e+20, 1e+21], "seebeck_coefficient_microvolt_per_K": {"300 K": [-418, -227, -76, -58], "600 K": [-520, -324, -158, -97], "900 K": [-608, -412, -237, -126]}, "seebeck_coefficient_with_scattering_by_density_of_states_microvolt_per_K": {"300 K": [-369, -182, -47, 0], "600 K": [-457, -262, -88, -2], "900 K": [-511, -314, -129, -20]}, "seebeck_coefficient_by_axis_microvolt_per_K": {"a": {"300 K": [-418, -226, -76, -56], "600 K": [-516, -321, -152, -93], "900 K": [-598, -402, -225, -120]}, "c": {"300 K": [-419, -227, -78, -62], "600 K": [-529, -334, -175, -104], "900 K": [-632, -436, -263, -137]}}, "conductivity_over_relaxation_time_1e18_per_ohm_m_s": {"300 K": [0.05, 0.5, 4.8, 44], "600 K": [0.048, 0.48, 4.7, 41], "900 K": [0.046, 0.45, 4.4, 38]}, "conductivity_over_relaxation_time_by_axis_1e18_per_ohm_m_s": {"a": {"300 K": [0.055, 0.55, 5.2, 40], "600 K": [0.052, 0.52, 5.0, 38], "900 K": [0.048, 0.48, 4.6, 36]}, "c": {"300 K": [0.04, 0.4, 3.9, 52], "600 K": [0.04, 0.4, 4.0, 46], "900 K": [0.041, 0.41, 4.1, 43]}}, "fermi_level_above_the_conduction_band_bottom_eV": {"300 K": [-0.06, 0.01, 0.13, 0.4], "600 K": [-0.18, -0.05, 0.11, 0.38], "900 K": [-0.33, -0.14, 0.06, 0.35]}, "conductivity_mass_in_electron_masses": {"300 K": [0.56, 0.57, 0.59, 0.64], "600 K": [0.58, 0.59, 0.61, 0.69], "900 K": [0.62, 0.62, 0.64, 0.74]}, "seebeck_mass_in_electron_masses": {"300 K": [0.56, 0.56, 0.57, 2.0], "600 K": [0.61, 0.62, 0.71, 1.7], "900 K": [0.81, 0.82, 0.94, 1.6]}, "highest_power_factor_over_relaxation_time_1e10_W_per_m_K2_s": {"300 K": 15, "600 K": 39, "900 K": 61}, "doping_at_that_power_factor_per_cm3": {"300 K": 9e+20, "600 K": 1e+21, "900 K": 1e+21}, "seebeck_coefficient_at_that_power_factor_microvolt_per_K": {"300 K": -62, "600 K": -97, "900 K": -126}, "with_a_coefficient_of_at_least_100_microvolt_per_K": {"highest_power_factor_over_relaxation_time_1e10_W_per_m_K2_s": {"300 K": 3.1, "600 K": 38}, "doping_at_that_power_factor_per_cm3": {"300 K": 4e+19, "600 K": 9e+20}, "seebeck_coefficient_at_that_power_factor_microvolt_per_K": {"300 K": -131, "600 K": -100}}, "gap_of_these_bands_eV": 2.51}, "structure": {"cell": {"a": 7.822, "c": 5.91}, "sites": [["Si", "4b", 0, 0.5, 0.25], ["Se", "8h", 0.1573, 0.6573, 0]], "relaxed_in": "r²SCAN+rVV10", "starting_structure": "a calculated one from the Materials Project"}, "ground_state": {"method": "r²SCAN+rVV10", "program": "dft", "energy_above_hull_meV_per_atom": 30, "magnetic_order": "none"}, "notes_on_the_results": {"notes": ["The bands are r²SCAN's, corrected by a fit to HSE06's own levels at 40 k-points. Near the edges the fit misses a point that is left out of it by about 2 meV, on average.", "The bands have a gap of 2.51 eV, against a gap of 1.94 eV in r²SCAN with spin–orbit coupling.", "Within 0.3 eV of their bottom, the conduction bands have minima at the zone-boundary point k = (1, 0, 0) (one valley) and at a point near k = (0, 0, 0.6) (2 valleys, 0.28 eV higher). Here k is in the reciprocal axes of the conventional cell. Valleys with a barrier of under 15 meV between them count as one.", "The highest power factor is sought among the dopings of 10¹⁷ to 10²¹ per cm³ that give the coefficient the carriers' own sign, and leave the Fermi level within 0.5 eV of the gap. At 600 and 900 K it is still rising at one of those limits. At 300 and 600 K its coefficient is under 100 μV/K in size, so the carriers' own conduction of heat would leave a poor thermoelectric.", "The remaining notes are on the crystal's structure and ground state.", "The crystal lies 30 meV per atom above another structure of this formula, one built by analogy with a form of SiS₂, in space group P2_1/c, whose strongest bonds, judged by their lengths, form layers."]}, "run_times": {"this_property": ["r²SCAN single point, 2 runs (6 atoms): 5 s (45 k-points) and 7 s (256 k-points) on 4 vCPUs (AMD EPYC).", "r²SCAN single point with band energies, 3 runs (6 atoms, 45 k-points): from 5 s (bands at 25 k-points) to 10 s (bands at 60 k-points) on 4 vCPUs (AMD EPYC), summing to 22 s.", "r²SCAN+SOC single point with band energies, 2 runs (6 atoms, 45 k-points): 7 s (bands at 36 k-points) and 11 s (bands at 77 k-points) on 16 vCPUs (AMD EPYC).", "r²SCAN+SOC single point with band energies, 4 runs (6 atoms, 45 k-points): from 7 s (bands at 3 k-points) to 13 s (bands at 16 k-points) on 4 vCPUs, summing to 41 s.", "Gaussian-process model of a hybrid's correction to the bands, 3 runs: 1 s each on 4 vCPUs (AMD EPYC), summing to 3 s.", "HSE06+SOC single point with band energies, 2 runs (6 atoms, 45 k-points, light settings): 41 s (bands at 13 k-points) and 51 s (bands at 18 k-points) on 16 vCPUs (AMD EPYC).", "BoltzTraP2, band interpolation and Boltzmann transport (6 atoms, 6 bands, 109 irreducible k-points): 3 s on 4 vCPUs (AMD EPYC).", "BoltzTraP2, band interpolation and search for valleys (6 atoms, 6 bands, 109 irreducible k-points): 2 s on 4 vCPUs (AMD EPYC).", "Together these used 35 vCPU-minutes."]}}